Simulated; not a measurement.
{"formula": "ScPd8Ga2", "space_group": "C2/m", "property": "optical response and colour of a metal", "method": {"name": "r²SCAN", "program": "dft", "known_error": "In our tests on 21 metals, its reflectance near 633 nm missed the measured one by 4 percentage points in the median, but by 19 to 28 in copper, TiN and AuAl₂, and in an earlier test by 38 in VN."}, "notes": ["The spectrum is that of independent particles, without local fields or spin–orbit coupling. The free electrons' damping isn't calculated, but taken as 0.1 eV. The transitions between bands are smeared by 0.1 eV, and their lifetimes, which would smooth peaks and dips, are left out.", "A reflectance is a flat surface's at normal incidence, and the colour is that of its mirror reflection in daylight. They and ε are means over polarisations. The film is free-standing and has that mean ε, and the sunlight is AM1.5G. The sphere is far smaller than the wavelength, and a value for a range is a mean over photon energy.", "The lowest plasmon is taken as the first energy at which ε₁ rises through zero with an ε₂ under 2, or under 5 if that zero is sharp."], "structure": {"cell": {"a": 13.644, "b": 4.121, "c": 6.394, "beta": 112}, "sites": [["Sc", "2a", 0, 0, 0], ["Pd", "4i", 0.1057, 0, 0.4696], ["Pd", "4i", 0.1788, 0, 0.9325], ["Pd", "4i", 0.3454, 0, 0.7776], ["Pd", "4i", 0.4601, 0, 0.2711], ["Ga", "4i", 0.2854, 0, 0.3414]], "relaxed_in": "r²SCAN", "starting_structure": "a calculated one from the Alexandria database"}, "values": {"unscreened_plasma_energy_of_free_electrons_eV": 4.11, "least_unscreened_plasma_energy_over_polarisations_eV": 3.61, "polarisation_of_plasmon_and_onset": "in the direction in which the crystal conducts best", "lowest_plasmon_eV": null, "interband_onset_eV": null, "reflectance_percent": {"450 nm": 54, "550 nm": 55, "633 nm": 58, "650 nm": 59}, "permittivity_at_633_nm": {"ε1": -4.6, "ε2": 19}, "interband_ε2": {"0.5 eV": 76, "0.75 eV": 52, "1 eV": 39, "1.25 eV": 29, "1.5 eV": 24, "2 eV": 18, "3 eV": 13, "5 eV": 6.6}, "plasmonic_quality_−ε1/ε2_at_633_nm": 0.25, "colour_CIELAB": {"L*": 79, "a*": 1, "b*": 1, "C*": 2}, "sunlight_absorbed_by_an_opaque_piece_percent": 38, "daylight_through_a_10_nm_film_percent": 25, "width_of_hyperbolic_range_eV": 0.0, "absorption_of_a_small_sphere_in_water_um2_per_um3": {"400 to 700 nm": 17, "700 to 1350 nm": 5.1}, "mean_interband_ε2_from_800_to_2500_nm": 41}, "ground_state": {"method": "r²SCAN", "program": "dft", "energy_above_hull_meV_per_atom": 63, "magnetic_order": "none"}, "notes_on_the_results": {"notes": ["The free electrons' plasma energy is 4.11 eV (4.4 nearly perpendicular to the bc plane, 4.2 along b and 3.6 at 6° from c). The plasmon is given for light polarised in the direction in which the crystal conducts best. That polarisation's ε₁ first rises through zero at 9.15 eV, but with an ε₂ of 2.7 that is too damped to count as a plasmon. With such a loss a zero counts only if its width is under a fifth of its energy, and this one's width is 8.01 eV. That polarisation has no plasmon up to 24 eV.", "For light polarised in the direction in which the crystal conducts best, the ε₂ of the transitions between bands is already over 1 at 0.3 eV, the lowest energy that is looked at, so no onset is given.", "At 633 nm, depending on the polarisation, the reflectance runs from 55 to 61%, a contrast of 6 points.", "The absorption of a small sphere of it in water has no strong, clear peak between 0.5 and 5 eV, but rises to 76 μm² per μm³ by 5 eV. The sphere's plasmon needs ε₁ near −3.5 and a small ε₂."]}, "run_times": {"this_property": ["r²SCAN single point with independent-particle optics (11 atoms, 384 k-points, 188 bands, k·p interpolation between the k-points): 2.4 min on 16 vCPUs (Intel Xeon)."]}}